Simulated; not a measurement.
{"material": "amorphous Ga₂O₃", "defect": "H in place of O", "method": "These results are calculated by density functional theory, in the hybrid HSE06 unless a key names another functional. The film is modelled by 6 periodic cells, with no surface, which were chosen from 8 for a low energy and a wide gap. First the learned potential PET-MAD-S 1.6 quenched them from the melt at about 50 K/ps, with springs to keep hot anions from pairing. r²SCAN then aged each by keeping whichever of over 100 local disturbances lowered it, and r²SCAN+rVV10 relaxed it to zero stress. Plain r²SCAN then relaxed its atoms once more. Each site is a random O atom of a cell. The film only relaxes about the defect, and isn't melted or annealed with it, so an impurity that was there during growth may be bonded otherwise. Our plane-wave PAW DFT code relaxed each charge at fixed volume and spin, first in r²SCAN (500 eV) from distorted starts and from the neighbouring charges' structures, and then in HSE06 (450 eV) from the best of those, at the k-point (¼, ¼, ¼), with Γ too for the band edges. Spin–orbit coupling and zero-point motion are left out. Charged cells have Kumagai and Oba's correction, and vertical levels that of Gake et al., both in our own code, with the film's dielectric constants from perturbation theory in r²SCAN, at Γ in one to three of its cells.", "known_error": "In our tests, mostly on vacancies, H and main-group guests in oxides and nitrides, a site's thermodynamic level in HSE06 moved by 0.05 eV in VASP at the same structures (root mean square), by 0.2 in a cell four times as large, and by 0.2 with 60% more starts, which moved a mean of six sites by 0.1. Most hardly moved, and a few by 1 eV or more. Those starts moved HSE06's vertical levels by 0.4 eV, and formation energies in both HSE06 and r²SCAN by 0.2, apart from two sites in Si₃N₄. Where we compared them, HSE06's gaps of such cells lay from about 1.5 eV under measured ones (SiO₂ and AlN) to about 1 over (Nb₂O₅), so whether a level near an edge is in a real film's gap isn't settled.", "check_against_measurements": "In HSE06, eleven vertical levels in amorphous oxides were 0.9 eV from measured absorption, photoemission and detrapping energies (root mean square), which misses our bar of 0.6, though an absorption also has the attraction that these leave out. The error in a change was 1.2 eV, against 2.1 for predicting none. HSE06's thermodynamic levels in two silicate glasses failed against redox potentials in melts: under 80% of pairs were in order, and changes were worse than predicting none. A melt compensates each charge and these cells don't, and the errors follow the defect's charge, by about 1 eV for each unit.", "definitions": "A level is the Fermi level at which two relaxed charges are equal in energy, whatever barrier lies between them. A vertical level keeps the atoms of its first charge, and has no attraction between electron and hole. Each method's edges are its own highest filled and lowest empty levels of the same cell with nothing added. They can be tail states, and they and the film's own traps can lie on the miscoordinated atoms that a fast quench leaves. U is the level at which a charge gains an electron less that at which it loses one. It is given only at sites where every carrier is on or beside the defect, so its mean needn't be the difference of the mean levels. A carrier counts as spread if under about half of it lies in a sphere of 15 atoms' volume. So small a cell can't hold a shallow, hydrogen-like state. A state with no unpaired electron is spin-restricted. Each method has its own state of each charge, which is the lowest that it found, except that one with a spread carrier has to be 0.7 eV lower to count, and one with a carrier trapped elsewhere 0.5 eV. Charges that weren't tried can be lower, as the film itself can trap further carriers. A bond is any contact within 0.45 Å of the covalent radii's sum that no third atom bridges at over 80°. Formation energies have the Fermi level at the method's own valence edge, and exchange atoms with H₂ molecules and O₂ molecules. They leave out what the glass itself gained, where undoing the defect shows a gain. An atom's spin or share is that in its Voronoi cell.", "charges_tried": ["+1", "0", "−1"], "site": "4 of 6", "place_angstrom": [8.91, 0.4, 5.08], "bonds_of_the_O_that_was_there_in_r2scan": "Ga at 1.84, Ga at 1.86, Ga at 1.89 Å", "the_host_cells_atoms_by_number_of_bonds_in_r2scan": {"Ga": {"4": 15, "5": 23, "6": 4}, "O": {"3": 53, "4": 10}}, "structure_before_relaxing_made_from_the_r2scan_host": {"lattice_angstrom": [[10.569, -0.073, -0.268], [-0.071, 10.594, 0.08], [-0.266, 0.076, 10.57]], "positions_angstrom": {"Ga1": [5.75, 8.42, 4.75], "Ga2": [0.6, 3.63, 4.98], "Ga3": [1.84, 9.27, 3.07], "Ga4": [3.6, 7.51, 6.93], "Ga5": [6.19, 9.57, 7.2], "Ga6": [1.08, 9.78, 0.24], "Ga7": [9.38, 9.26, 2.07], "Ga8": [5.06, 2.81, 3.34], "Ga9": [3.12, 1.49, 0.92], "Ga10": [7.86, 6.61, 6.37], "Ga11": [5.91, 2.19, 6.37], "Ga12": [7.28, 0.48, 4.23], "Ga13": [10.01, 6.97, 4.43], "Ga14": [1.47, 3.83, 9.96], "Ga15": [7.93, 7.07, 0.19], "Ga16": [7.8, 3.69, 4.24], "Ga17": [5.35, 0.47, 9.79], "Ga18": [3.54, 5.74, 9.87], "Ga19": [9.54, 4.31, 1.7], "Ga20": [6.12, 4.52, 1.06], "Ga21": [9.98, 2.07, 9.99], "Ga22": [9.15, 9.82, 6.56], "Ga23": [0.94, 1.61, 7.55], "Ga24": [0.95, 8.21, 8.66], "Ga25": [3.84, 2.69, 8.31], "Ga26": [8.58, 10.05, 9.67], "Ga27": [7.16, 2.46, 9.34], "Ga28": [0.76, 6.53, 0.89], "Ga29": [4.34, 7.13, 2.34], "Ga30": [9.33, 5.62, 9.03], "Ga31": [4.71, 10.16, 2.38], "Ga32": [2.49, 4.43, 2.23], "Ga33": [7.83, 1.65, 1.48], "Ga34": [2.11, 6.01, 4.49], "Ga35": [7.45, 6.41, 3.06], "Ga36": [10.12, 1.03, 3.78], "Ga37": [4.97, 4.96, 5.73], "Ga38": [6.31, 5.44, 8.51], "Ga39": [8.95, 3.47, 7.28], "Ga40": [2.84, 1.27, 5.24], "Ga41": [1.12, 9.18, 5.79], "Ga42": [4.0, 8.6, 9.93], "O43": [0.43, -0.04, 6.88], "O44": [8.92, 7.64, 2.99], "O45": [-0.41, 0.32, 0.46], "O46": [7.54, 6.81, 8.97], "O47": [5.89, 4.25, 4.35], "O48": [6.12, 6.02, 6.78], "O49": [4.56, 4.07, 2.01], "O50": [2.29, 5.37, 0.38], "O51": [9.59, 3.0, 3.75], "O52": [5.73, 6.98, 3.63], "O53": [3.86, 1.63, 9.93], "O54": [7.19, 0.71, 10.33], "O55": [4.38, 1.34, 2.3], "O56": [2.17, 10.56, 1.52], "O57": [2.04, 2.95, 1.13], "O58": [0.43, 5.53, 5.16], "O59": [4.7, 8.76, 6.19], "O60": [2.31, 4.08, 4.12], "O61": [7.86, 4.58, 2.51], "O62": [4.3, 7.1, 0.54], "O63": [6.68, 6.37, 1.3], "O64": [6.91, 2.1, 3.29], "O65": [10.26, 9.3, 9.02], "O66": [3.53, 6.12, 5.72], "O67": [3.68, 8.76, 2.95], "O68": [2.22, 9.07, 9.74], "O69": [0.75, 8.31, 1.51], "O70": [6.37, 0.44, 5.93], "O71": [5.17, 9.58, 8.74], "O72": [8.52, 0.3, 2.54], "O73": [7.92, 9.82, 7.95], "O74": [8.43, 8.77, 0.51], "O75": [5.74, 1.76, 8.3], "O76": [0.14, 10.06, 3.44], "O77": [9.33, 5.82, 0.39], "O78": [2.75, 1.69, 7.1], "O79": [1.07, 1.89, 9.39], "O80": [8.8, 1.91, 8.52], "O81": [5.22, 4.94, 9.88], "O82": [4.89, 3.67, 7.04], "O83": [0.3, 6.75, 9.53], "O84": [6.77, 2.88, 0.52], "O85": [4.49, 2.01, 4.93], "O86": [3.97, 7.07, 8.64], "O87": [7.25, 8.35, 5.93], "O88": [0.05, 3.09, 6.8], "O89": [1.87, 8.08, 7.09], "O90": [2.86, 4.19, 8.85], "O91": [5.04, 9.78, 0.63], "O92": [2.44, 10.11, 4.85], "O93": [0.57, 5.19, 2.26], "O94": [6.11, 9.78, 3.55], "O95": [9.38, 2.64, 0.97], "O96": [9.92, 8.24, 5.85], "O97": [7.6, 4.12, 8.68], "O98": [9.11, 5.48, 7.18], "O99": [8.26, 5.86, 4.7], "O100": [1.15, 1.82, 4.69], "O101": [10.25, 3.99, 9.39], "O102": [7.62, 3.04, 6.01], "O103": [1.25, 7.81, 4.33], "O104": [2.91, 6.18, 2.83], "H105": [8.91, 0.4, 5.08]}}, "gap_in_hse06_ev": 3.67, "gap_in_r2scan_ev": 2.52, "levels": [{"charges": "+1/0", "above_valence_edge_in_hse06_ev": 4.24, "below_conduction_edge_in_hse06_ev": -0.57, "above_valence_edge_in_r2scan_ev": 3.33, "notes_on_hse06": ["Here it lies above the conduction edge, so charge 0 is at best metastable.", "Here the spin changes on the atoms beside the H, and hardly on the H itself."]}, {"charges": "0/−1", "above_valence_edge_in_hse06_ev": 3.22, "below_conduction_edge_in_hse06_ev": 0.45, "above_valence_edge_in_r2scan_ev": 2.46, "notes_on_hse06": ["Here neither charge is the lowest anywhere in the gap.", "Here the spin changes on the atoms beside the H, and hardly on the H itself."]}, {"charges": "+1/−1", "above_valence_edge_in_hse06_ev": 3.73, "below_conduction_edge_in_hse06_ev": -0.06, "above_valence_edge_in_r2scan_ev": 2.9, "notes_on_hse06": ["Here it lies above the conduction edge, so charge −1 is at best metastable."]}], "vertical_levels": [{"from_charge": "0", "to_charge": "+1", "above_valence_edge_in_hse06_ev": 1.97, "below_conduction_edge_in_hse06_ev": 1.71}, {"from_charge": "0", "to_charge": "−1", "above_valence_edge_in_hse06_ev": 4.59, "below_conduction_edge_in_hse06_ev": -0.92, "notes_on_hse06": ["Here it lies within the conduction band."]}, {"from_charge": "−1", "to_charge": "0", "above_valence_edge_in_hse06_ev": 1.57, "below_conduction_edge_in_hse06_ev": 2.1}], "u_by_charge_in_hse06_ev": {"0": -1.02}, "states_in_hse06": [{"charge": "+1", "unpaired_electrons": 0, "lowest_of_the_charges_tried_at_fermi_levels": "throughout the gap", "formation_energy_in_hse06_ev": 0.7, "formation_energy_in_r2scan_ev": 1.71, "correction_included_in_hse06_ev": 0.1, "bonds_of_the_added_H": "Ga at 1.70, Ga at 1.75 Å", "unpaired_electrons_tried_in_either_method": [0], "starts": {"HSE06": 1, "r²SCAN": 12}, "largest_force_ev_per_angstrom": 0.045, "relaxed_positions_of_atoms_that_moved_over_0.15_angstrom": {"Ga22": [9.45, 9.49, 7.19], "Ga24": [1.14, 8.07, 8.69], "Ga26": [8.34, 10.1, 9.84], "O43": [0.26, 0.1, 6.7], "O45": [-0.42, 0.25, 0.3], "O65": [10.31, 9.15, 8.81], "O70": [6.59, 0.44, 5.95], "O73": [7.89, 9.76, 8.1], "O86": [3.8, 7.12, 8.64], "H105": [8.94, 0.68, 4.91]}}, {"charge": "0", "unpaired_electrons": 1, "carriers": "on or beside the defect", "formation_energy_in_hse06_ev": 4.94, "formation_energy_in_r2scan_ev": 5.05, "bonds_of_the_added_H": "Ga at 1.72, Ga at 1.72 Å", "atoms_with_most_spin": [{"atom": "Ga36", "spin": 0.41, "from_the_added_atom_angstrom": 2.3, "bonds": "O at 1.85, O at 1.90, O at 2.03 Å"}, {"atom": "H105", "spin": 0.13}], "other_minima": [{"uncorrected_energy_over_this_in_hse06_ev": -0.3, "unpaired_electrons": 1, "carriers": "some trapped elsewhere in the film"}], "unpaired_electrons_tried_in_either_method": [1], "starts": {"HSE06": 2, "r²SCAN": 18}, "largest_force_ev_per_angstrom": 0.038, "relaxed_positions_of_atoms_that_moved_over_0.15_angstrom": {"Ga1": [5.92, 8.38, 4.85], "Ga5": [5.81, 9.98, 7.31], "Ga6": [1.11, 9.81, 0.44], "Ga10": [7.84, 6.35, 6.3], "Ga12": [7.46, 0.45, 4.19], "Ga19": [9.58, 4.18, 1.83], "Ga22": [8.8, 9.29, 6.69], "Ga24": [0.78, 8.27, 8.61], "Ga26": [8.46, 9.95, 9.57], "Ga36": [10.32, 0.83, 4.26], "Ga42": [3.8, 8.67, 9.96], "O43": [0.25, 0.2, 6.36], "O45": [-0.37, 0.19, 0.18], "O51": [9.62, 3.38, 3.63], "O56": [2.15, 10.65, 1.67], "O61": [7.72, 4.54, 2.38], "O65": [9.84, 9.23, 8.31], "O68": [1.96, 9.16, 9.77], "O71": [4.69, 9.81, 8.74], "O72": [8.31, 0.08, 2.42], "O73": [7.47, 9.7, 8.01], "O83": [0.18, 6.85, 9.57], "O86": [3.85, 7.15, 8.68], "O87": [7.46, 8.09, 5.85], "O89": [1.9, 8.3, 7.15], "O99": [8.27, 5.7, 4.62], "O100": [1.27, 1.96, 4.51], "H105": [8.6, -0.28, 5.25]}}, {"charge": "−1", "unpaired_electrons": 0, "carriers": "on or beside the defect", "formation_energy_in_hse06_ev": 8.17, "formation_energy_in_r2scan_ev": 7.51, "correction_included_in_hse06_ev": 0.21, "bonds_of_the_added_H": "Ga at 1.51 Å", "shortest_new_or_shortened_unbridged_contacts_between_the_films_cations": ["Ga12–Ga36 at 2.50 Å"], "other_minima": [{"uncorrected_energy_over_this_in_hse06_ev": -0.34, "unpaired_electrons": 0, "carriers": "some trapped elsewhere in the film"}], "unpaired_electrons_tried_in_either_method": [0, 2], "starts": {"HSE06": 2, "r²SCAN": 32}, "largest_force_ev_per_angstrom": 0.02, "relaxed_positions_of_atoms_that_moved_over_0.15_angstrom": {"Ga1": [5.98, 8.46, 4.86], "Ga3": [1.9, 9.35, 3.18], "Ga5": [5.83, 9.92, 7.36], "Ga6": [1.08, 9.79, 0.43], "Ga10": [7.84, 6.34, 6.29], "Ga12": [7.71, 0.54, 4.15], "Ga19": [9.58, 4.2, 1.82], "Ga22": [8.77, 9.24, 6.83], "Ga24": [0.78, 8.24, 8.6], "Ga26": [8.41, 9.92, 9.63], "Ga31": [4.9, 10.16, 2.5], "Ga36": [10.19, 0.76, 4.4], "Ga42": [3.8, 8.68, 9.97], "O43": [0.43, 0.2, 6.4], "O45": [-0.38, 0.19, 0.17], "O46": [7.6, 6.63, 9.01], "O51": [9.6, 3.43, 3.6], "O56": [2.12, 10.63, 1.66], "O59": [4.84, 8.72, 6.26], "O61": [7.71, 4.56, 2.35], "O65": [9.83, 9.17, 8.41], "O68": [1.95, 9.14, 9.77], "O71": [4.59, 9.85, 8.73], "O72": [8.29, 0.04, 2.27], "O73": [7.34, 9.4, 8.23], "O74": [8.55, 8.64, 0.48], "O76": [0.09, 9.98, 3.56], "O87": [7.5, 8.09, 5.84], "O89": [1.93, 8.26, 7.16], "O94": [6.23, 9.88, 3.74], "O96": [10.05, 8.14, 5.85], "O99": [8.25, 5.69, 4.61], "O100": [1.16, 1.91, 4.51], "H105": [8.6, 0.01, 6.16]}}]}